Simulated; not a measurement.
{"subject": "Diffusion of one Al adatom at a B step (with a triangular microfacet), with Mn in every second site of its edge, of Al(111)", "series": ["Al adatoms at a B step (with a triangular microfacet) of Al(111), with a solute in its edge, in which the solute changes"], "substrate": "The cell has Al₉₄Mn₂ and one adatom, in 11.35 × 13.31 Å at 90°, and is 25.5 Å high. It was cut from the fcc crystal (a = 4.014 Å in PBEsol), with close-packed rows along x, and its lowest 48 atoms are held. The slab is the vicinal (3 3 2) face, whose straight steps have no kinks and lie only five or six rows apart. The added element's arrangement is a chosen model, and wasn't compared with others, such as mixed, clustered or misfitted ones. In PBEsol the slab's moments of over 0.3 μB are all parallel. The clean slab was relaxed in each semilocal method, also from one random shake, which found nothing lower by over 0.02 eV. No other reconstruction was tried, whatever the real face does.", "method": {"PBEsol": "Plane-wave PAW in the DFT code, with a cutoff of 420 eV (the middle of a smooth one), 3 × 3 k-points centred on Γ, Gaussian smearing of 0.15 eV extrapolated to zero, and a dipole correction. Spin is collinear, with a free moment. Each site and saddle is converged to 0.03 eV/Å on DFT's own forces, and each saddle's DFT curvature along its path is negative or nearly zero, unless a doubt says otherwise. Forces had an SCF tolerance of 1e-6 eV an atom, which is looser than the default. Each energy had the default, and the program's search for lower electronic states. In a magnetic slab that search keeps the order of the slab's moments.", "r²SCAN+rVV10": "Converged in the same way at its own lattice constant (-0.6%), with a cutoff of 510 eV. PBEsol's points didn't give its barriers, so it had a search of its own, from those paths.", "RPBE": "Converged in the same way at its own lattice constant (+1.3%), with a cutoff of 420 eV. PBEsol's points didn't give its barriers, so it had a search of its own, from those paths.", "search": "The learned potential PET-OMat-S v1.0.0, corrected to this case's 57 PBEsol points, proposed the structures. From 24 unlike places it found 9 sites and traced 12 paths between sites, and 3 exchanges with one surface atom, of which DFT followed the lowest if it came within about 0.6 eV of the hops. Every energy here is DFT's, but which sites a saddle joins, and the stability of each point in other directions, rest on that corrected potential.", "left_out": "The energies have no zero-point or thermal part, and no spin–orbit coupling. The cell is neutral, and the surface has no defects but those named."}, "known_errors": ["Against 5 measured barriers along steps, r²SCAN+rVV10's median error is 35% (0.27 eV), and against 10 measured Ehrlich–Schwoebel barriers it is 0.15 eV (120% of their mean size), with 0.68 eV the worst. PBEsol's are 39% and 136%, and RPBE's 30% and 98%. Always guessing the median measured value would err by 18% and 0.05 eV (44%), so both miss our marks. It was noticed afterwards that one measured descent probably counts from a trap at the step's brink. Counted so, r²SCAN+rVV10's median error falls to 0.10 eV (85%), which still misses. Real steps have kinks, at which descent can be easier. On flat faces, mostly of metals, r²SCAN+rVV10's barriers have a median error of 26% against 87 measurements, which misses our mark of 20%.", "Against 26 measured adsorption energies of metal atoms, nearly all on metals, r²SCAN+rVV10's median error is 26% (0.53 eV; always guessing the measured median gives 15%), and it binds too strongly in 21. That misses our mark of 10%.", "A harder search from other starts, begun on another potential, was made for 7 random cases of this sort (1 slower one had not ended, and may do worse). It changed none of 27 barriers by over 0.03 eV, and 1 more had a value in only one of the searches. Rearranged structures are only met by chance, and it met one over 0.1 eV below the usual search's lowest in none of those cases.", "In 4 random cases at steps, one more layer with a finer k-mesh and more vacuum changed barriers by a mean of 0.02 eV (4% of their mean size) and at most 0.05 eV, and adsorption energies by a mean of 0.01 eV (1% or less of their mean size) and at most 0.01 eV. It changed one case's Ehrlich–Schwoebel barriers by more, from +0.09 to -0.06 eV by a hop, and from -0.07 to -0.16 by exchange. Wider terraces weren't tried. "], "meanings": "An adsorption energy is from the clean slab and the free atom, and is negative where the atom binds. The terrace's hop runs along the step, between the first and second rows behind the edge's own. A barrier for descending counts from the lowest site at the brink, or from the terrace's if the brink has none. An Ehrlich–Schwoebel barrier is the descent's saddle less that of the terrace's hop. In an exchange the adatom takes the place of an atom of the edge, and pushes it out to the step's foot. Exchange on the terrace and along the foot isn't covered, though on some (100) faces it is the terrace's easier move.", "energies_eV": {"barrier for hopping on the terrace": {"RPBE": 0.0}, "barrier for hopping along the step's foot": {"PBEsol": 0.678, "r²SCAN+rVV10": 0.501, "RPBE": 0.521}, "barrier for descending by a hop": {"PBEsol": 0.001, "r²SCAN+rVV10": 0.307, "RPBE": 0.056}, "barrier for descending by exchange": {"PBEsol": 0.001, "r²SCAN+rVV10": 0.092, "RPBE": 0.056}, "adsorption energy at the step's foot": {"PBEsol": -3.784, "r²SCAN+rVV10": -3.535, "RPBE": -3.039}}, "not_found": ["r²SCAN+rVV10 has no barrier for hopping on the terrace, as its search found no stable site or no path for that."], "agreement_between_methods": ["The barrier for hopping along the step's foot spans 0.177 eV among these 3 methods, or 31% of their mean size.", "They disagree on the sign of the Ehrlich–Schwoebel barrier, by a hop.", "They disagree on the sign of the Ehrlich–Schwoebel barrier, by exchange.", "The adsorption energy at the step's foot spans 0.745 eV among these 3 methods, or 22% of their mean size.", "Of descent by a hop and descent by exchange, descent by exchange is lower in r²SCAN+rVV10, while the two lie within 0.02 eV in PBEsol and RPBE."], "rates_per_second": {"about": "At 25, 100, 250 and 400 °C, for crossing one copy of that saddle from the site that its barrier counts from, by transition-state theory with no tunnelling or recrossing. Every method takes PBEsol's prefactors, which treat the adatom alone, on a held slab, as a quantum harmonic oscillator. The prefactors haven't been checked against measurements, and an error of 0.1 eV in a barrier changes a rate 49-fold at 25 °C and 5.6-fold at 400 °C.", "hopping on the terrace": {"prefactor": "2.1e12, 2.1e12, 2.1e12, 2.1e12 (from vibrations of 1.9, 5.4 and 6.4 THz at the site, and 5.0 and 6.3 THz across the saddle)", "note": "The barrier is under 3 kT from 25 °C in PBEsol and RPBE. The motion is then no longer by separate hops, and the rate is only a scale.", "PBEsol": "1.9e12, 1.9e12, 1.9e12, 2.0e12", "RPBE": "2.1e12, 2.1e12, 2.1e12, 2.1e12", "fastest_over_slowest": "1.1, 1.1, 1.1, 1.1"}, "hopping along the step's foot": {"prefactor": "4.0e12, 4.0e12, 4.0e12, 3.9e12 (from vibrations of 3.4, 6.3 and 7.3 THz at the site, and 5.3 and 7.6 THz across the saddle)", "PBEsol": "1.4e1, 2.8e3, 1.2e6, 3.3e7", "r²SCAN+rVV10": "1.4e4, 6.8e5, 5.9e7, 7.0e8", "RPBE": "6.3e3, 3.7e5, 3.8e7, 5.0e8", "fastest_over_slowest": "9.8e2, 2.5e2, 51, 21"}, "descending by a hop": {"prefactor": "9.1e11, 9.1e11, 9.1e11, 9.1e11 (from vibrations of 1.0, 2.6 and 7.2 THz at the site, and 2.8 and 7.2 THz across the saddle)", "note": "The barrier is under 3 kT from 25 °C in PBEsol and RPBE. The motion is then no longer by separate hops, and the rate is only a scale.", "PBEsol": "8.7e11, 8.8e11, 8.9e11, 8.9e11", "r²SCAN+rVV10": "5.9e6, 6.5e7, 1.0e9, 4.6e9", "RPBE": "1.0e11, 1.6e11, 2.6e11, 3.5e11", "fastest_over_slowest": "1.5e5, 1.4e4, 8.9e2, 2.0e2"}, "descending by exchange": {"prefactor": "9.1e11, 9.1e11, 9.1e11, 9.1e11 (from vibrations of 1.0, 2.6 and 7.2 THz at the site, and 2.8 and 7.2 THz across the saddle)", "note": "The barrier is under 3 kT from 25 °C in PBEsol and RPBE, and from 100 °C in r²SCAN+rVV10. The motion is then no longer by separate hops, and the rate is only a scale.", "PBEsol": "8.7e11, 8.8e11, 8.9e11, 8.9e11", "r²SCAN+rVV10": "2.5e10, 5.2e10, 1.2e11, 1.9e11", "RPBE": "1.0e11, 1.6e11, 2.6e11, 3.5e11", "fastest_over_slowest": "35, 17, 7.5, 4.8"}}, "sites_and_saddles_in_PBEsol": {"terrace site": {"nearest_neighbours_A": "2 Al at 2.60, 1 Al at 2.96, 1 Al at 2.99", "distance_beyond_the_edge's_row_A": -4.78, "height_over_the_edge's_row_A": 1.97, "most_displaced_atom_of_the_slab": "Al, by 0.22 Å", "adatom's_Bader_charge_e": 0.13, "adatom's_Hirshfeld_moment_muB_along_the_top_layer's": 0.01, "change_in_the_work_function_eV": 0.04, "atoms_around_the_adatom_A": "Al 0.00 0.00 0.00; Al 1.64 0.39 -1.98; Al -1.60 0.33 -2.02; Al 0.03 -1.98 -2.21; Al -0.01 2.64 -1.41; Al -2.85 2.78 -1.53; Al -2.87 -2.08 -2.39; Al 2.88 -2.08 -2.39"}, "saddle on the terrace": {"energy_over_the_terrace_site_eV": 0.003, "nearest_neighbours_A": "2 Al at 2.62, 1 Al at 2.82", "distance_beyond_the_edge's_row_A": -5.1, "height_over_the_edge's_row_A": 2.01, "most_displaced_atom_of_the_slab": "Al, by 0.18 Å", "adatom's_Bader_charge_e": 0.13, "adatom's_Hirshfeld_moment_muB_along_the_top_layer's": 0.01, "change_in_the_work_function_eV": 0.05, "adatom's_rough_share_of_the_motion_along_the_path": 0.79, "atoms_around_the_adatom_A": "Al 0.00 0.00 0.00; Al -1.60 0.72 -1.94; Al 1.57 0.66 -1.99; Al -0.03 -1.71 -2.25; Al 0.01 2.97 -1.43; Al 2.87 -1.76 -2.37; Al -2.87 -1.76 -2.37"}, "site at the brink": {"energy_over_the_terrace_site_eV": -0.087, "nearest_neighbours_A": "1 Mn at 2.37", "distance_beyond_the_edge's_row_A": -0.83, "height_over_the_edge's_row_A": 1.92, "most_displaced_atom_of_the_slab": "Mn, by 0.10 Å", "adatom's_Bader_charge_e": 0.42, "adatom's_Hirshfeld_moment_muB_along_the_top_layer's": 0.19, "change_in_the_work_function_eV": -0.02, "atoms_around_the_adatom_A": "Al 0.00 0.00 0.00; Mn 0.26 1.02 -2.12; Al -1.18 -1.17 -2.26; Al 1.64 -1.15 -2.19; Al -2.51 1.16 -1.72; Al 3.02 1.18 -1.73"}, "saddle of the descent by a hop": {"energy_over_the_terrace_site_eV": -0.086, "nearest_neighbours_A": "1 Mn at 2.38", "distance_beyond_the_edge's_row_A": -0.84, "height_over_the_edge's_row_A": 1.91, "most_displaced_atom_of_the_slab": "Mn, by 0.10 Å", "adatom's_Bader_charge_e": 0.41, "adatom's_Hirshfeld_moment_muB_along_the_top_layer's": -0.17, "change_in_the_work_function_eV": -0.02, "adatom's_rough_share_of_the_motion_along_the_path": 0.95, "atoms_around_the_adatom_A": "Al 0.00 0.00 0.00; Mn -0.32 1.04 -2.12; Al 1.14 -1.16 -2.26; Al -1.68 -1.14 -2.18; Al 2.46 1.17 -1.71; Al -3.06 1.19 -1.73"}, "site at the step's foot": {"nearest_neighbours_A": "1 Mn at 2.48, 1 Al at 2.64, 1 Al at 2.67", "distance_beyond_the_edge's_row_A": 2.18, "height_over_the_edge's_row_A": -0.23, "most_displaced_atom_of_the_slab": "Al, by 0.37 Å", "adatom's_Bader_charge_e": 0.2, "adatom's_Hirshfeld_moment_muB_along_the_top_layer's": -0.03, "change_in_the_work_function_eV": 0.01, "atoms_around_the_adatom_A": "Al 0.00 0.00 0.00; Mn 0.80 -2.30 -0.50; Al -0.59 -0.99 -2.38; Al 0.94 1.75 -1.79; Al -1.94 -2.12 -0.17; Al -1.88 1.50 -1.63; Al 2.21 -0.76 -2.00; Al -3.43 -0.83 -2.09"}, "saddle along the step's foot": {"energy_over_the_terrace_site_eV": -0.301, "nearest_neighbours_A": "1 Al at 2.56, 1 Al at 2.58, 2 Al at 2.89", "distance_beyond_the_edge's_row_A": 2.37, "height_over_the_edge's_row_A": -0.08, "most_displaced_atom_of_the_slab": "Al, by 0.20 Å", "adatom's_Bader_charge_e": -0.03, "adatom's_Hirshfeld_moment_muB_along_the_top_layer's": -0.01, "change_in_the_work_function_eV": -0.02, "adatom's_rough_share_of_the_motion_along_the_path": 0.87, "atoms_around_the_adatom_A": "Al 0.00 0.00 0.00; Al 0.00 -2.54 -0.30; Al 0.00 1.53 -2.07; Al -1.43 -1.03 -2.29; Al 1.43 -1.03 -2.29; Al -2.84 1.44 -1.98; Al 2.84 1.44 -1.98; Mn 2.83 -2.49 -0.60; Mn -2.83 -2.49 -0.60"}}, "clean_surface": {"work_function_eV": {"PBEsol": 4.15, "r²SCAN+rVV10": 4.15, "RPBE": 4.0}, "largest_Hirshfeld_moment_of_an_atom_muB": {"PBEsol": 3.2, "r²SCAN+rVV10": 4.0, "RPBE": 3.56}}, "free_atom": {"moment_muB": {"PBEsol": 1.0, "r²SCAN+rVV10": 1.0, "RPBE": 1.0}}, "run_times": ["r²SCAN+rVV10 relaxation of a bulk metal in the DFT code (1 atoms): 7 s on 8 vCPUs (AMD EPYC).", "r²SCAN+rVV10 relaxation of a clean slab (96 atoms): 403 s on 16 vCPUs (AMD EPYC).", "PBEsol relaxation of a bulk metal in the DFT code (1 atoms): 5 s on 8 vCPUs (AMD EPYC).", "PBEsol relaxation of a clean slab, 2 runs (96 atoms): 68 to 177 s each on 16 vCPUs (AMD EPYC, Intel Xeon).", "search for sites and paths on the learned potential PET-OMat-S v1.0.0 (97 atoms): 327 s on 8 vCPUs (Intel Xeon).", "PBEsol single points that steer the search in the DFT code, 16 runs (97 atoms): 29 to 202 s each on 16 vCPUs (AMD EPYC, AMD EPYC 9755, Intel Xeon, Intel Xeon 6975P-C).", "search for sites and paths on the learned potential PET-OMat-S v1.0.0, corrected to the DFT points so far, 16 runs (97 atoms): 205 to 1,154 s each on 8 vCPUs (AMD EPYC, Intel Xeon).", "PBEsol points that settle a minimum, and its search for lower states, in the DFT code, 3 runs (97 atoms): 209 to 330 s each on 16 vCPUs (AMD EPYC, Intel Xeon).", "PBEsol points that settle a saddle, and its search for lower states, in the DFT code, 4 runs (97 atoms): 315 to 588 s each on 16 vCPUs (AMD EPYC, Intel Xeon).", "PBEsol single point of a clean slab, with the search for lower states, in the DFT code (96 atoms): 379 s on 16 vCPUs (Intel Xeon).", "PBEsol states of a free atom in the DFT code (1 atoms): 65 s on 8 vCPUs (AMD EPYC).", "PBEsol single points for the adatom's vibrations in the DFT code, 6 runs (97 atoms): 130 to 355 s each on 16 vCPUs (AMD EPYC, Intel Xeon).", "r²SCAN+rVV10 single point of a clean slab, with the search for lower states, in the DFT code (96 atoms): 817 s on 16 vCPUs (Intel Xeon).", "r²SCAN+rVV10 states of a free atom in the DFT code (1 atoms): 249 s on 8 vCPUs (AMD EPYC).", "r²SCAN+rVV10 points that settle a minimum, and its search for lower states, in the DFT code, 3 runs (97 atoms): 268 to 625 s each on 32 vCPUs (AMD EPYC, Intel Xeon).", "r²SCAN+rVV10 points that settle a saddle, and its search for lower states, in the DFT code, 3 runs (97 atoms): 207 to 263 s each on 32 vCPUs (AMD EPYC, Intel Xeon).", "r²SCAN+rVV10 single points that steer the search in the DFT code, 5 runs (97 atoms): 103 to 426 s each on 16 vCPUs (AMD EPYC, Intel Xeon).", "r²SCAN+rVV10 points that settle a saddle, and its search for lower states, in the DFT code, 3 runs (97 atoms): 812 to 3,422 s each on 16 vCPUs (AMD EPYC, Intel Xeon).", "r²SCAN+rVV10 points that settle a minimum, and its search for lower states, in the DFT code, 2 runs (97 atoms): 354 to 1,964 s each on 16 vCPUs (AMD EPYC, Intel Xeon).", "r²SCAN+rVV10 single points that steer the search in the DFT code, 2 runs (97 atoms): 10 to 15 s each on one H100.", "r²SCAN+rVV10 points that settle a saddle, and its search for lower states, in the DFT code (97 atoms): 44 s on one H100.", "RPBE relaxation of a bulk metal in the DFT code (1 atoms): 6 s on 8 vCPUs (AMD EPYC).", "RPBE relaxation of a clean slab, 2 runs (96 atoms): 157 to 235 s each on 16 vCPUs (AMD EPYC, Intel Xeon).", "RPBE single point of a clean slab, with the search for lower states, in the DFT code (96 atoms): 671 s on 16 vCPUs (Intel Xeon).", "RPBE states of a free atom in the DFT code (1 atoms): 41 s on 8 vCPUs (AMD EPYC).", "RPBE points that settle a minimum, and its search for lower states, in the DFT code, 4 runs (97 atoms): 230 to 953 s each on 16 vCPUs (AMD EPYC, Intel Xeon).", "RPBE points that settle a saddle, and its search for lower states, in the DFT code, 6 runs (97 atoms): 118 to 556 s each on 16 vCPUs (AMD EPYC, Intel Xeon).", "RPBE single points that steer the search in the DFT code, 18 runs (97 atoms): 32 to 281 s each on 16 vCPUs (AMD EPYC, Intel Xeon).", "search for sites and paths on the learned potential PET-OMat-S v1.0.0, corrected to the DFT points so far, 5 runs (97 atoms): 258 to 548 s each on 16 vCPUs (AMD EPYC, Intel Xeon).", "PBEsol points that settle a saddle, and its search for lower states, in the DFT code, 2 runs (97 atoms): 25 to 42 s each on one H100.", "PBEsol points that settle a minimum, and its search for lower states, in the DFT code (97 atoms): 30 s on one H100."]}